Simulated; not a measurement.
{"formula": "Np3O8", "space_group": "Cmmm", "property": "magnetic ground state among collinear orders", "method": {"name": "r²SCAN+U (U = 1 eV on Np)", "program": "dft", "known_error": "Our tests don't give its error for the magnetic order of a compound of Np or Pu, and it can choose the wrong order, or give one to a crystal that really has none."}, "notes": ["The moments are spins alone, and a site's is that within a sphere whose radius is about 0.4 of its atom's shortest bond.", "A label such as Np1 counts that element's sites, in the structure's order.", "The values with spin–orbit coupling rest on a further run, with no atom moved and the spins started along c. All the others leave it out. A small change in an actinide's spin doesn't show that the coupling matters little.", "The moments on neptunium are the spins alone, without the orbital moment, which opposes the spin and is usually as large or larger. The real moments on neptunium, and their order, may be quite different, or they may vanish.", "With spin–orbit coupling a gap in r²SCAN+U is usually too narrow, so it needn't be nearer the real one than the gap without."], "caution": "Some of these results are doubtful; see the notes after them.", "structure": {"cell": {"a": 7.161, "b": 11.274, "c": 4.11}, "sites": [["Np", "2a", 0, 0, 0], ["Np", "4i", 0, 0.3165, 0], ["O", "2b", 0.5, 0, 0], ["O", "2d", 0, 0, 0.5], ["O", "4j", 0, 0.3145, 0.5], ["O", "8p", 0.1798, 0.1432, 0]], "relaxed_in": "r²SCAN+U (U = 1 eV on Np)", "starting_structure": "a calculated one, made by putting other elements into a structure from the Materials Project or the Crystallography Open Database and relaxing it with the learned potential PET-OMat"}, "values": {"magnetic_order": "antiferromagnetic", "kind_of_order_is_decided_in_this_method": true, "net_moment_μB_per_formula_unit": 0.0, "site_moments_μB": {"Np1": [1.12, -1.12], "Np2": [1.8, -1.8], "O1": [0.07, -0.07], "O4": [0.07, -0.07]}, "with_spin_orbit": {"sizes_of_spin_moments_μB": {"Np": {"from": 1.03, "to": 1.69}}}, "without_it_on_the_same_k_points": {"sizes_of_spin_moments_μB": {"Np": {"from": 1.12, "to": 1.8}}}, "list_of_orders": [{"order": "the ground state's order (spins opposed in none of the Np1–Np2 pairs at 3.57 Å, none of the Np2–Np2 pairs at 3.88 Å, all of the Np1–Np1 pairs at 4.11 Å, all of the Np2–Np2 pairs at 4.11 Å, none of the Np1–Np2 pairs at 4.14 Å and none of the Np2–Np2 pairs at 4.14 Å)", "energy_meV_per_magnetic_atom": -17.7}, {"order": "spins opposed in none of the Np1–Np2 pairs at 3.57 Å, half of the Np2–Np2 pairs at 3.88 Å, all of the Np1–Np1 pairs at 4.11 Å, all of the Np2–Np2 pairs at 4.11 Å, half of the Np1–Np2 pairs at 4.14 Å and all of the Np2–Np2 pairs at 4.14 Å", "energy_meV_per_magnetic_atom": -17.2}, {"order": "spins opposed in none of the Np1–Np2 pairs at 3.57 Å, all of the Np2–Np2 pairs at 3.88 Å, all of the Np1–Np1 pairs at 4.11 Å, all of the Np2–Np2 pairs at 4.11 Å, all of the Np1–Np2 pairs at 4.14 Å and none of the Np2–Np2 pairs at 4.14 Å", "energy_meV_per_magnetic_atom": -16.8}, {"order": "parallel spins", "energy_meV_per_magnetic_atom": 0}]}, "ground_state": {"method": "r²SCAN+U", "program": "dft", "energy_above_hull_meV_per_atom": 42}, "notes_on_the_results": {"notes": ["By their coarse meshes of k-points, the list's energies can be several meV off.", "Another structure of this formula, one built by analogy in space group Cmcm, lies 8 meV per atom below the crystal.", "Spins are parallel out to 3.88 Å, and opposed in all of the Np1–Np1 pairs at 4.11 Å and in all of the Np2–Np2 pairs at 4.11 Å. The spins form alternating (001) layers, 4.1 Å apart. The pairs that O bridges at over 140° are Np–O–Np at 4.11 Å (179 to 180°), all opposed; and Np–O–Np at 4.14 Å (180°), all parallel.", "This is the lowest state found from 14 collinear starts. The list's distances and energies, per Np, are from rougher runs with fewer k-points, on the structure relaxed from parallel spins. With the two compared states relaxed and with the full k-points, this state lies 17.8 meV per Np below parallel spins. The list leaves out further states, from −14.2 up.", "An order of the f orbitals shifts atoms by up to 0.03 Å, which is averaged out in the structure that is given.", "The electrons with a U may settle in several states, and this is the lowest that a search found in this cell. The orbitals with a U have less symmetry than the starting structure, and the atoms were free to follow."]}}